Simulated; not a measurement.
{"formula": "BaPdF5", "space_group": "C2/c", "property": "orbital make-up of the electronic states", "method": {"name": "r²SCAN, with Löwdin's projections of the states", "program": "our DFT code", "known_error": "In our tests on 61 crystals, our DFT code and VASP agreed within 0.05 eV on a centre and 1 point on a share nine times in ten, but another choice of orbitals often changes a share by 10 to 60% of itself, and typically moves a centre by 0.1 eV, or by 0.3 for an early metal's d and 0.7 for a metal's p."}, "notes": ["Our DFT code projects the states on free atoms' orbitals, made orthogonal by Löwdin's method, and our own script averages over energy, so counts and shares are approximate.", "A shell's centre is the mean energy of the middle 80% of its filled states, over all its element's atoms, and its marks are the means around their 10% and 90% points. Its count includes its share of the bonds, so a formally empty shell has one too.", "What a shell has below the lowest energy that is counted, as in the 2s bands of N, O and F, is left out, so its count can be short.", "Energies are from the valence-band top, and states are counted down to −12 eV, or −17 for Ba 5p. A shell may have gaps between its marks, so its centre is a mean and needn't be a level. Weight in a distant band can pull a mark far out, and the centre too.", "The shares of the highest filled and the lowest empty state are means over any states that are degenerate with them. Those within 0.3 eV can differ, since a flatter band nearby can outweigh that state.", "The rest of the states lies in shells that aren't named, such as most elements' outer s, or in no orbital, as between the atoms. Most metals' empty p shells aren't projected on, so their neighbours' counts and shares take in part of that weight.", "The empty d shell of Ba is projected on for the shares, and not for the counts.", "The d shell of Ba is wide enough to take in part of the neighbours' states, so its weight in the filled states can be too high.", "These states are calculated without spin–orbit coupling, which would split Ba 5p.", "The remaining notes are on the crystal's structure and ground state.", "r²SCAN can choose the wrong magnetic order, or give one to a crystal that really has none."], "caution": "The crystal's structure or ground state is in some doubt; see the notes after the results.", "structure": {"cell": {"a": 8.853, "b": 5.747, "c": 8.896, "beta": 114.31}, "sites": [["Ba", "4e", 0, 0.4901, 0.25], ["Pd", "4a", 0, 0, 0], ["F", "4e", 0, 0.9824, 0.25], ["F", "8f", 0.1242, 0.2919, 0.5508], ["F", "8f", 0.1924, 0.194, 0.1148]], "relaxed_in": "r²SCAN", "starting_structure": "a calculated one from the Alexandria database"}, "values": {"filled_shells": {"Ba 5p": {"electrons_per_atom": 6.0, "centre_eV": -10.49, "lower_mark_eV": -10.6, "upper_mark_eV": -9.4}, "Pd 4d": {"electrons_per_atom": 7.9, "centre_eV": -2.86, "lower_mark_eV": -5.9, "upper_mark_eV": -0.7}, "F 2p": {"electrons_per_atom": 5.6, "centre_eV": -3.58, "lower_mark_eV": -5.5, "upper_mark_eV": -1.8}}, "shares_within_0.3_eV_of_the_valence_band_top_percent": {"Pd 4d": 55, "F 2p": 39, "the rest": 5}, "shares_within_0.3_eV_of_the_conduction_band_bottom_percent": {"Pd 4d": 64, "F 2p": 32, "the rest": 4}, "shares_of_the_highest_filled_state_percent": {"Pd 4d": 53, "F 2p": 43, "the rest": 5}, "shares_of_the_lowest_empty_state_percent": {"Pd 4d": 65, "F 2p": 29, "Ba 5d": 1, "the rest": 5}}, "ground_state": {"method": "r²SCAN", "program": "our DFT code", "energy_above_hull_meV_per_atom": 15, "magnetic_order": "antiferromagnetic"}, "notes_on_the_results": {"notes": ["The highest energy at which Ba 5p holds most of the states is −10.27 eV, and the next band begins 3.95 eV above that.", "The remaining notes are on the crystal's structure and ground state.", "Another structure of this formula, one built by analogy with a form of HgPdF₅, in space group P-1, lies 13 meV per atom below the crystal.", "Without a U, the gap in r²SCAN of a compound with moments on an open d shell can be several times too narrow."]}, "run_times": {"this_property": ["Our DFT code, r²SCAN single point with density of states, 2 runs (14 atoms, 6×6×6 k-mesh, 12×12×12 k-mesh for the density of states, spin-polarised): 1.8 to 2.2 min each on 16 vCPUs (AMD EPYC).", "Of these, the runs added for the analysis of the shells (methods run: r²SCAN) used 29 vCPU-minutes.", "Of these, the runs added for the analysis of the band edges (methods run: r²SCAN) used 36 vCPU-minutes.", "A calculation may also rest on runs that weren't added for it."]}}